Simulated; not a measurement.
{"formula": "Gd3WO6Cl3", "space_group": "P6_3/m", "property": "phonon spectrum", "method": {"name": "harmonic phonons by finite displacements in r²SCAN", "program": "The DFT code for the forces and phonopy 4.13 for the interpolation, with our own scripts for the force constants and sums", "known_error": "In our tests of r²SCAN on magnetic insulators, mostly with a U, the highest optical frequency at Γ, without any longitudinal shift, was typically 1% from the measured one and at worst 35% (17 crystals), and the entropy, which lacks the spins' part, up to 22% too low (4)."}, "notes": ["The force constants are from frozen waves at 4 distinct wavevectors, on a superlattice that is at least 10 Å across.", "The LO–TO splitting is from Born charges and ε∞ found by perturbation theory with PBEsol+U, on the crystal as relaxed in PBEsol+U, with a U of 6.2 eV on W, so the longitudinal modes and the highest frequency are less sure than the rest.", "The sums over the modes are given whether or not the crystal survives to each temperature, and leave out anharmonicity, thermal expansion and the spins' part.", "An instability between the calculated wavevectors could be missed, as could a weak one to a uniform strain.", "The Debye temperature is that of a Debye spectrum with the same mean frequency, and can lie far from the usual one, which rests on the sound waves.", "The dispersion's lines are in the reciprocal axes of the conventional cell, and run from Γ up to the wave that doubles the primitive cell. A point with * is interpolated, which is least sure for the lowest branches, and can make a real mode imaginary. At ζ = 0 the longitudinal modes have their shift for that direction.", "The values leave out spin–orbit coupling.", "The remaining notes are on the crystal's structure and ground state.", "In a wide-gap oxide of Ti, V, Nb, Ta, Mo or W, the gap in r²SCAN is typically 0 to 15% below the measured edge of absorption, by our tests.", "r²SCAN can choose the wrong magnetic order, or give one to a crystal that really has none."], "caution": "The crystal's structure or ground state is in some doubt; see the notes after the results.", "structure": {"cell": {"a": 9.151, "c": 5.276}, "sites": [["Gd", "6h", 0.4058, 0.0892, 0.25], ["W", "2c", "1/3", "2/3", 0.25], ["O", "12i", 0.1585, 0.5239, 0.0161], ["Cl", "6h", 0.0487, 0.8072, 0.25]], "relaxed_in": "r²SCAN", "starting_structure": "a calculated one from the Materials Project"}, "values": {"has_imaginary_modes": false, "highest_frequency_cm-1": 796, "optical_frequencies_at_gamma_cm-1": [71, 73, 73, 83, 85, 85, 88, 102, 102, 103, 103, 104, 104, 129, 138, 139, 143, 144, 144, 145, 145, 152, 162, 162, 164, 164, 172, 172, 176, 183, 183, 188, 195, 201, 201, 209, 215, 215, 220, 220, 222, 222, 230, 261, 296, 314, 323, 331, 343, 343, 351, 378, 378, 383, 383, 456, 456, 489, 489, 527, 527, 531, 531, 569, 580, 580, 601, 601, 631, 631, 639, 683, 683, 790, 796], "frequencies_at_zone_boundary_cm-1": {"M": [43, 44, 53, 63, 72, 75, 75, 86, 88, 94, 97, 98, 98, 102, 104, 110, 133, 134, 135, 135, 137, 142, 151, 153, 155, 156, 161, 166, 168, 172, 177, 179, 183, 186, 192, 197, 207, 211, 212, 212, 213, 218, 219, 223, 227, 238, 276, 287, 317, 319, 333, 336, 344, 364, 372, 378, 385, 445, 459, 460, 485, 494, 515, 526, 539, 549, 555, 580, 584, 593, 621, 630, 632, 663, 688, 695, 792, 794], "L": [72, 72, 79, 79, 80, 80, 89, 89, 91, 91, 98, 98, 104, 104, 117, 117, 130, 130, 136, 136, 145, 145, 155, 155, 158, 158, 162, 162, 166, 166, 172, 172, 179, 179, 200, 200, 212, 212, 218, 218, 229, 229, 274, 274, 280, 280, 296, 296, 316, 316, 387, 387, 396, 396, 433, 433, 438, 438, 466, 466, 494, 494, 503, 503, 549, 549, 573, 573, 584, 584, 607, 607, 623, 623, 675, 675, 785, 785], "A": [74, 74, 74, 74, 74, 74, 92, 92, 92, 92, 100, 100, 114, 114, 114, 114, 135, 135, 135, 135, 142, 142, 155, 155, 157, 157, 157, 157, 161, 161, 172, 172, 172, 172, 200, 200, 222, 222, 224, 224, 224, 224, 281, 281, 281, 281, 291, 291, 312, 312, 387, 387, 387, 387, 437, 437, 437, 437, 479, 479, 492, 492, 492, 492, 552, 552, 573, 573, 573, 573, 623, 623, 623, 623, 675, 675, 786, 786]}, "dispersion_cm-1": {"(ζ, 0, 0)": {"ζ = 0": [0, 0, 0, 71, 73, 73, 83, 85, 85, 88, 102, 103, 103, 104, 104, 114, 129, 138, 139, 143, 144, 144, 145, 152, 160, 162, 162, 164, 172, 172, 176, 183, 183, 187, 189, 195, 201, 201, 209, 215, 220, 220, 222, 222, 230, 236, 261, 296, 314, 323, 331, 343, 343, 351, 378, 378, 383, 441, 456, 456, 489, 489, 527, 527, 531, 544, 569, 580, 580, 601, 601, 631, 639, 675, 683, 683, 790, 796], "ζ = 1/4*": [26, 27, 48, 62, 72, 75, 81, 81, 82, 92, 100, 101, 101, 103, 106, 111, 131, 137, 138, 138, 142, 143, 151, 152, 157, 159, 161, 164, 168, 175, 177, 179, 180, 187, 191, 200, 203, 206, 209, 213, 214, 220, 221, 222, 232, 236, 267, 292, 315, 321, 332, 339, 344, 358, 376, 378, 384, 444, 457, 457, 487, 491, 524, 526, 531, 545, 568, 577, 580, 598, 612, 631, 637, 667, 685, 691, 791, 795], "ζ = 1/2": [43, 44, 53, 63, 72, 75, 75, 86, 88, 94, 97, 98, 98, 102, 104, 110, 133, 134, 135, 135, 137, 142, 151, 153, 155, 156, 161, 166, 168, 172, 177, 179, 183, 186, 192, 197, 207, 211, 212, 212, 213, 218, 219, 223, 227, 238, 276, 287, 317, 319, 333, 336, 344, 364, 372, 378, 385, 445, 459, 460, 485, 494, 515, 526, 539, 549, 555, 580, 584, 593, 621, 630, 632, 663, 688, 695, 792, 794]}, "(ζ, ζ, 0)": {"ζ = 0": [0, 0, 0, 71, 73, 73, 83, 85, 85, 88, 102, 103, 103, 104, 104, 114, 129, 138, 139, 143, 144, 144, 145, 152, 160, 162, 162, 164, 172, 172, 176, 183, 183, 187, 189, 195, 201, 201, 209, 215, 220, 220, 222, 222, 230, 236, 261, 296, 314, 323, 331, 343, 343, 351, 378, 378, 383, 441, 456, 456, 489, 489, 527, 527, 531, 544, 569, 580, 580, 601, 601, 631, 639, 675, 683, 683, 790, 796], "ζ = 1/3*": [49, 49, 56, 60, 60, 71, 76, 91, 91, 96, 96, 97, 100, 102, 102, 112, 134, 134, 135, 135, 136, 143, 143, 148, 157, 157, 163, 163, 168, 171, 179, 185, 185, 187, 187, 191, 210, 213, 213, 215, 216, 216, 221, 221, 222, 238, 282, 282, 318, 318, 334, 334, 345, 369, 369, 378, 387, 451, 451, 460, 486, 503, 503, 526, 546, 546, 554, 581, 588, 588, 627, 627, 631, 672, 672, 701, 793, 793], "ζ = 1/2": [43, 44, 53, 63, 72, 75, 75, 86, 88, 94, 97, 98, 98, 102, 104, 110, 133, 134, 135, 135, 137, 142, 151, 153, 155, 156, 161, 166, 168, 172, 177, 179, 183, 186, 192, 197, 207, 211, 212, 212, 213, 218, 219, 223, 227, 238, 276, 287, 317, 319, 333, 336, 344, 364, 372, 378, 385, 445, 459, 460, 485, 494, 515, 526, 539, 549, 555, 580, 584, 593, 621, 630, 632, 663, 688, 695, 792, 794]}, "(0, 0, ζ)": {"ζ = 0": [0, 0, 0, 71, 73, 73, 83, 85, 85, 88, 102, 102, 103, 103, 104, 104, 130, 138, 143, 144, 144, 145, 145, 152, 162, 162, 164, 164, 172, 172, 176, 183, 183, 183, 187, 195, 201, 201, 209, 215, 215, 220, 220, 222, 222, 230, 263, 296, 314, 323, 343, 343, 351, 378, 378, 383, 383, 456, 456, 464, 489, 489, 527, 527, 531, 531, 569, 580, 580, 601, 631, 631, 639, 657, 683, 683, 790, 796], "ζ = 1/4*": [41, 41, 73, 77, 83, 83, 87, 90, 90, 91, 94, 94, 104, 104, 115, 115, 132, 134, 140, 140, 141, 141, 149, 155, 155, 158, 163, 163, 167, 168, 168, 178, 190, 190, 194, 195, 214, 217, 217, 225, 225, 228, 241, 241, 251, 251, 273, 303, 307, 320, 371, 371, 374, 374, 402, 409, 409, 447, 447, 480, 483, 483, 519, 519, 539, 539, 559, 581, 590, 590, 614, 614, 657, 664, 664, 667, 787, 792], "ζ = 1/2": [74, 74, 74, 74, 74, 74, 92, 92, 92, 92, 100, 100, 114, 114, 114, 114, 135, 135, 135, 135, 142, 142, 155, 155, 157, 157, 157, 157, 161, 161, 172, 172, 172, 172, 200, 200, 222, 222, 224, 224, 224, 224, 281, 281, 281, 281, 291, 291, 312, 312, 387, 387, 387, 387, 437, 437, 437, 437, 479, 479, 492, 492, 492, 492, 552, 552, 573, 573, 573, 573, 623, 623, 623, 623, 675, 675, 786, 786]}}, "density_of_states": {"bin_width_cm-1": 40, "percent_of_modes": [0, 7, 13, 13, 12, 11, 3, 5, 1, 6, 2, 4, 4, 4, 5, 4, 3, 1, 0, 3]}, "mean_frequency_cm-1": 295, "mean_frequency_by_element_cm-1": {"Gd": 113, "W": 203, "O": 456, "Cl": 188}, "debye_temperature_of_the_mean_frequency_K": 567, "widest_gap_cm-1": 84, "branch_groups": [{"branches": 16, "range_cm-1": [0, 121], "kinetic_energy_percent": {"Gd": 80}}, {"branches": 34, "range_cm-1": [129, 323], "kinetic_energy_percent": {"Cl": 50, "O": 26, "Gd": 15, "W": 10}}, {"branches": 26, "range_cm-1": [331, 701], "kinetic_energy_percent": {"O": 94}}, {"branches": 2, "range_cm-1": [785, 796], "kinetic_energy_percent": {"O": 100}}], "zero_point_energy_meV_per_atom": 54.9, "vibrational_free_energy_meV_per_atom": {"50 K": 55, "100 K": 52, "200 K": 39, "298 K": 18, "600 K": -87, "1000 K": -281}, "vibrational_entropy_J_per_K_mol_atoms": {"50 K": 2.2, "100 K": 7.5, "200 K": 17.3, "298 K": 24.8, "600 K": 40.4, "1000 K": 52.6}, "isochoric_heat_capacity_J_per_K_mol_atoms": {"50 K": 4.8, "100 K": 10.8, "200 K": 17.3, "298 K": 20.4, "600 K": 23.5, "1000 K": 24.4}, "isochoric_specific_heat_at_298_K_J_per_g_K": 0.309, "mean_on_site_force_constant_N_per_m": {"Gd": 150, "W": 687, "O": 224, "Cl": 80}, "rms_displacement_along_one_axis_at_298_K_Å": {"Gd": 0.077, "W": 0.058, "O": 0.081, "Cl": 0.09}, "rms_displacement_along_one_axis_at_0_K_Å": {"Gd": 0.033, "W": 0.026, "O": 0.054, "Cl": 0.053}, "rms_displacement_by_axis_at_298_K_Å": {"Gd": {"c": 0.075, "perpendicular to c": 0.077}, "W": {"c": 0.058, "perpendicular to c": 0.059}, "O": {"c": 0.079, "perpendicular to c": 0.082}, "Cl": {"c": 0.089, "perpendicular to c": 0.091}}}, "ground_state": {"method": "r²SCAN", "program": "dft", "energy_above_hull_meV_per_atom": 0, "magnetic_order": "ferromagnetic", "kind_of_order_is_decided_in_this_method": false}, "notes_on_the_results": {"notes": ["The optical frequencies at Γ are without the shift of the longitudinal modes, which takes none above the highest.", "The zone's boundary is listed only where a wave doubles the cell. The softest mode there has 61% of its kinetic energy on Gd, 23% on W and 12% on O, and moves the atoms mostly along c.", "The forces are those of its calculated ferromagnetic order at 0 K.", "The remaining notes are on the crystal's structure and ground state.", "The magnetic order is undecided, since the lowest states are too close to rank with confidence."]}, "run_times": {"this_property": ["r²SCAN single point, 67 runs (spin-polarised): from 26 s (26 atoms, 72 k-points) to 5.2 min (52 atoms, 36 k-points) on 16 vCPUs, summing to 3.2 h.", "PBEsol+U single point (26 atoms, 45 k-points, spin-polarised): 24 s on 4 vCPUs (Intel Xeon).", "PBEsol+U single point (26 atoms, 112 k-points, spin-polarised): 17 s on 16 vCPUs (Intel Xeon).", "PBEsol+U relaxation (26 atoms, 45 k-points, spin-polarised, 6 steps): 33 s on 16 vCPUs (Intel Xeon).", "PBEsol+U single point with band energies, 2 runs (26 atoms, 112 k-points, spin-polarised): 15 s (bands at 23 k-points) and 37 s (bands at 55 k-points) on 16 vCPUs.", "PBEsol+U DFPT permittivity and Born charges with their ground state (26 atoms, 45 k-points, further k-points of its own for the field's response, spin-polarised): 1.8 min on 16 vCPUs (Intel Xeon).", "phonopy, phonon spectrum and thermal properties from given force constants (26 atoms): 5 s on 4 vCPUs (AMD EPYC).", "phonopy, phonon density of states from given force constants (26 atoms): 3 s on 4 vCPUs (AMD EPYC).", "phonopy, phonon dispersion from given force constants (26 atoms): 2 s on 4 vCPUs (AMD EPYC).", "Together these used 52 vCPU-hours."]}}